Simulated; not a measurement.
{"formula": "ScTiSi", "space_group": "P-62m", "property": "magnetic ground state among collinear orders", "method": {"name": "r²SCAN", "program": "dft", "known_error": "On metals with no moment on V to Ni or in an f shell in our tests, it told rightly whether a magnet has a net moment or is an antiferromagnet in 4 of 7, gave moments to 7 of 18 that have no magnetic order, and made weak magnets' moments several times too large. Its competing phases and elements may have used any of our builds. Put on one zero, their energies agreed within 0.13 meV per atom in nine of ten, but about one magnetic run in fifty ended in another state."}, "notes": ["The moments are spins alone, and a site's is that within a sphere whose radius is about 0.4 of its atom's shortest bond.", "A label such as Si1 counts that element's sites, in the structure's order.", "r²SCAN can give a metal moments that are too large, or that the real one lacks, and can choose the wrong order."], "caution": "Some of these results are doubtful; see the notes after them.", "structure": {"cell": {"a": 6.976, "c": 3.836}, "sites": [["Sc", "3f", 0.4077, 0, 0], ["Ti", "3g", 0.753, 0, 0.5], ["Si", "1a", 0, 0, 0], ["Si", "2d", "1/3", "2/3", 0.5]], "relaxed_in": "r²SCAN", "starting_structure": "a calculated one from the Alexandria database"}, "values": {"magnetic_order": "ferromagnetic", "kind_of_order_is_decided_in_this_method": true, "net_moment_μB_per_formula_unit": 1.07, "magnetisation_T": 0.23, "site_moments_μB": {"Sc": 0.19, "Ti": 0.48, "Si1": -0.04}, "spin_polarisation_at_fermi_level_percent": -37, "list_of_orders": [{"order": "parallel spins", "energy_meV_per_magnetic_atom": 0}, {"order": "spins opposed in none of the Ti–Ti pairs at 2.98 Å, all of the Sc–Ti pairs at 3.08 Å and none of the Ti–Ti pairs at 3.84 Å (0.2 μB on only 2/3 of the Sc and 0.2 to 0.6 μB on Ti)", "energy_meV_per_magnetic_atom": 14.8}, {"order": "spins opposed in none of the Ti–Ti pairs at 2.98 Å and all at 3.84 Å (no moment on Sc and 0.7 μB on Ti)", "energy_meV_per_magnetic_atom": 16.6}]}, "ground_state": {"method": "r²SCAN", "program": "dft", "energy_above_hull_meV_per_atom": 65}, "notes_on_the_results": {"notes": ["By their coarse meshes of k-points, the list's energies can be several meV off.", "The polarisation is averaged over about 0.1 eV, and is negative since it favours the minority spin.", "The crystal lies 65 meV per atom above another structure of this formula, one built by analogy with a form of LuTiSi, in space group P4/nmm.", "This is the lowest state found from ten collinear starts. The list's distances and energies, per Ti, are from rougher runs with fewer k-points, on the structure relaxed from parallel spins. With the two compared states relaxed and with the full k-points, the best other state (spins opposed in none of the Ti–Ti pairs at 2.98 Å and all at 3.84 Å) lies 4.9 meV per Ti higher. The list leaves out further states, from +21 up."]}}